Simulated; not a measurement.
{"formula": "SrSnS2", "space_group": "Cm", "property": "Seebeck coefficient against doping and temperature", "of": {"carriers": "electrons"}, "method": {"name": "Boltzmann equation at a constant relaxation time, on r²SCAN's bands with spin–orbit coupling and without rVV10", "program": "The DFT code and BoltzTraP2 26.3.1", "known_error": "In our tests on 18 doped crystals with gaps under 1 eV in r²SCAN, it missed 76 measured coefficients by 24 μV/K in the median, and nine in ten by under 100."}, "notes": ["Each mass is that of one parabolic band with as many electrons and the same conductivity or Seebeck coefficient. Those are of the electrons alone, and count the undoped crystal's own among them.", "The values without an axis are for grains of all orientations side by side. In so low a symmetry the axes are the conductivity's principal ones, which are found anew at each doping and temperature.", "While one sign of carrier conducts, the coefficient depends on how the relaxation time changes with energy, and not on its length. The second set of values has scattering in proportion to the density of states, which in doped crystals missed measurements by more, nearly always falling short, and sometimes had the wrong sign.", "Doping only moves the Fermi level in the static crystal's bands, which is crude at 10²¹ per cm³. Phonon drag and polarons are left out, and whether the crystal can be so doped or so heated isn't calculated."], "caution": "Some of these results are doubtful; see the notes after them.", "structure": {"cell": {"a": 5.958, "b": 5.909, "c": 5.965, "beta": 95.07}, "sites": [["Sr", "2a", 0, 0, 0], ["Sn", "2a", 0.517, 0, 0.4958], ["S", "2a", 0.0749, 0, 0.5029], ["S", "2a", 0.5035, 0, 0.06]], "relaxed_in": "r²SCAN+rVV10", "starting_structure": "a calculated one from the Alexandria database"}, "values": {"net_doping_per_cm3": [1e+18, 1e+19, 1e+20, 1e+21], "seebeck_coefficient_microvolt_per_K": {"300 K": [-392, -200, -61, null], "600 K": [-477, -284, -117, null], "900 K": [-310, -337, -163, null]}, "seebeck_coefficient_with_scattering_by_density_of_states_microvolt_per_K": {"300 K": [-351, -160, -29, null], "600 K": [-423, -231, -66, null], "900 K": [-220, -273, -100, null]}, "seebeck_coefficient_by_axis_microvolt_per_K": {"best conducting": {"300 K": [-393, -201, -61, null], "600 K": [-478, -284, -116, null], "900 K": [-334, -338, -163, null]}, "second": {"300 K": [-394, -201, -61, null], "600 K": [-478, -284, -116, null], "900 K": [-326, -337, -162, null]}, "third": {"300 K": [-380, -191, -63, null], "600 K": [-470, -281, -119, null], "900 K": [-164, -334, -167, null]}}, "conductivity_over_relaxation_time_1e18_per_ohm_m_s": {"300 K": [0.12, 1.2, 11, null], "600 K": [0.12, 1.2, 11, null], "900 K": [0.17, 1.1, 9.9, null]}, "conductivity_over_relaxation_time_by_axis_1e18_per_ohm_m_s": {"best conducting": {"300 K": [0.21, 2.2, 20, null], "600 K": [0.21, 2.1, 19, null], "900 K": [0.3, 1.9, 18, null]}, "second": {"300 K": [0.11, 1.1, 10, null], "600 K": [0.1, 1.0, 9.5, null], "900 K": [0.15, 0.96, 8.9, null]}, "third": {"300 K": [0.04, 0.39, 3.4, null], "600 K": [0.037, 0.36, 3.3, null], "900 K": [0.064, 0.34, 3.1, null]}}, "undoped_seebeck_coefficient_microvolt_per_K": {"300 K": 22, "600 K": -6, "900 K": -17}, "undoped_seebeck_coefficient_with_scattering_by_density_of_states_microvolt_per_K": {"300 K": 264, "600 K": 121, "900 K": 55}, "undoped_seebeck_coefficient_by_axis_microvolt_per_K": {"best conducting": {"300 K": -132, "600 K": -76, "900 K": -57}, "second": {"300 K": 106, "600 K": 0, "900 K": -31}, "third": {"300 K": 342, "600 K": 208, "900 K": 150}}, "undoped_conductivity_over_relaxation_time_1e18_per_ohm_m_s": {"300 K": 7.3e-06, "600 K": 0.0093, "900 K": 0.13}, "undoped_conductivity_over_relaxation_time_by_axis_1e18_per_ohm_m_s": {"best conducting": {"300 K": 1.1e-05, "600 K": 0.015, "900 K": 0.22}, "second": {"300 K": 6.6e-06, "600 K": 0.0081, "900 K": 0.11}, "third": {"300 K": 3.8e-06, "600 K": 0.0046, "900 K": 0.062}}, "undoped_carriers_of_each_sign_per_cm3": {"300 K": 30000000000000.0, "600 K": 3.9e+16, "900 K": 6.1e+17}, "fermi_level_above_the_conduction_band_bottom_eV": {"300 K": [-0.05, 0.02, 0.16, null], "600 K": [-0.16, -0.03, 0.15, null], "900 K": [-0.27, -0.11, 0.12, null]}, "conductivity_mass_in_electron_masses": {"300 K": [0.24, 0.23, 0.25, null], "600 K": [0.24, 0.24, 0.27, null], "900 K": [0.26, 0.26, 0.28, null]}, "seebeck_mass_in_electron_masses": {"300 K": [0.45, 0.44, 0.45, null], "600 K": [0.45, 0.45, 0.47, null], "900 K": [0.47, 0.47, 0.5, null]}, "highest_power_factor_over_relaxation_time_1e10_W_per_m_K2_s": {"300 K": 5.3, "600 K": 14, "900 K": 32}, "doping_at_that_power_factor_per_cm3": {"300 K": 2e+19, "600 K": 8e+19, "900 K": 8e+20}, "seebeck_coefficient_at_that_power_factor_microvolt_per_K": {"300 K": -137, "600 K": -130, "900 K": -73}, "with_a_coefficient_of_at_least_100_microvolt_per_K": {"highest_power_factor_over_relaxation_time_1e10_W_per_m_K2_s": {"900 K": 28}, "doping_at_that_power_factor_per_cm3": {"900 K": 3e+20}, "seebeck_coefficient_at_that_power_factor_microvolt_per_K": {"900 K": -102}}, "gap_of_these_bands_eV": 0.64}, "ground_state": {"method": "r²SCAN+rVV10", "program": "dft", "energy_above_hull_meV_per_atom": 30, "magnetic_order": "none"}, "notes_on_the_results": {"notes": ["The undoped crystal's own electrons and holes change the coefficient by 10 μV/K or more up to 10¹⁸ per cm³ at 900 K, and the second set's often at heavier doping and lower temperature too. Those values hang on the gap, and on giving electrons and holes the same relaxation time. r²SCAN usually makes a gap too narrow. HSE06 gives these bands a gap of 0.82 eV.", "The bands have a gap of 0.64 eV, against a gap of 0.66 eV without spin–orbit coupling.", "Within 0.3 eV of their bottom, the conduction bands have minima at the zone-boundary point k = (0.5, 0.5, −0.5) (2 valleys). Here k is in the reciprocal axes of the conventional cell. Valleys with a barrier of under 15 meV between them count as one. Where two bands cross, the interpolation can make the crossing look like a valley.", "The sums count the calculated bands' states within 1.2 eV of the band edges, with BoltzTraP2's limit on the Fermi function's argument (fd._FD_XMAX) set to 60. For the second set, our script finds the mean squared velocity at each energy in bins of 0.005 meV, on up to eight randomly shifted k-meshes.", "BoltzTraP2 interpolated the bands from 442 k-points that symmetry leaves distinct, and misses further points near the edges by about 1 meV. As a check, the sums were repeated with those further points in the interpolation, with other random shifts. That changes the given tables of Seebeck coefficients and conductivities by 1% or less, with a coefficient's size taken as at least 86 μV/K and at most 500.", "The undoped values hang on the gap, and the coefficient above all on the assumption that electrons and holes have the same relaxation time. At 600 and 900 K the two sets disagree even in its sign, so the bands alone don't settle it. At 300 and 600 K they hold only for a perfect crystal, since a real one's defects can outnumber so few carriers.", "A null Seebeck coefficient at one doping is where the Fermi level would lie over 0.5 eV beyond the gap, which wasn't calculated.", "The highest power factor is sought among the dopings of 10¹⁷ to 10²¹ per cm³ that give the coefficient the carriers' own sign, and leave the Fermi level within 0.5 eV of the gap. At 900 K it is still rising at one of those limits. At 900 K its coefficient is under 100 μV/K in size, so the carriers' own conduction of heat would leave a poor thermoelectric.", "The remaining notes are on the crystal's structure and ground state.", "The crystal lies 30 meV per atom above another structure of this formula, one built by analogy with a form of BaSnS₂, in space group P2_1/c.", "At its size, the gap in r²SCAN+rVV10 is typically 20 to 40% too narrow, by our tests, and can be under half the real one."]}, "run_times": {"this_property": ["r²SCAN single point, 2 runs (4 atoms): 7 s (96 k-points) and 14 s (405 k-points) on 4 vCPUs (AMD EPYC).", "r²SCAN single point with band energies, 2 runs (4 atoms, 256 k-points): 12 s (bands at 38 k-points) and 17 s (bands at 309 k-points) on 4 vCPUs (AMD EPYC).", "r²SCAN+SOC single point with band energies, 3 runs (4 atoms, 192 k-points): from 15 s (bands at 115 k-points) to 15 s (bands at 170 k-points) on 16 vCPUs (Intel Xeon), summing to 45 s.", "BoltzTraP2, band interpolation and Boltzmann transport, 2 runs (4 atoms, 6 bands): 15 s (442 irreducible k-points) and 15 s (462 irreducible k-points) on 4 vCPUs (AMD EPYC).", "BoltzTraP2, band interpolation and search for valleys (4 atoms, 6 bands, 442 irreducible k-points): 7 s on 4 vCPUs (AMD EPYC).", "Together these used 18 vCPU-minutes."]}}